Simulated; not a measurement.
{"formula": "Pd2AgAu", "space_group": "P4/mmm", "property": "electric field gradients and quadrupole couplings", "method": {"name": "r²SCAN", "program": "our DFT code", "known_error": "These runs use's own PAW data, which differ from the ground state's."}, "notes": ["The gradients are for atoms at rest. Vzz is the tensor's principal value of largest size. A coupling is the size of eQVzz/h, for the isotope's tabulated quadrupole moment Q (Stone, IAEA, INDC(NDS)-0833, 2021).", "Spin–orbit coupling is left out, which can move the gradients at and beside Au. In our tests it moved some heavy elements' by next to nothing, and Bi's in Bi₂Se₃ by over half."], "caution": "Some of these results are doubtful; see the notes after them.", "values": {"sites": {"Pd": {"Vzz_1e21_V_per_m2": -2.38, "asymmetry": 0.73, "isotope": "105Pd", "quadrupole_coupling_size_MHz": 37.9, "highest_NQR_line_MHz": 10.5}, "Ag": {"Vzz_1e21_V_per_m2": 0.56, "asymmetry": 0.0}, "Au": {"Vzz_1e21_V_per_m2": -4.8, "asymmetry": 0.0, "Vzz_axis": "along c", "isotope": "197Au", "quadrupole_coupling_size_MHz": 63.5, "highest_NQR_line_MHz": 31.8}}}, "structure": {"cell": {"a": 4.023, "c": 3.975}, "sites": [["Pd", "2e", 0, 0.5, 0.5], ["Ag", "1a", 0, 0, 0], ["Au", "1c", 0.5, 0.5, 0]], "relaxed_in": "r²SCAN", "starting_structure": "a calculated one from the Alexandria database"}, "ground_state": {"method": "r²SCAN", "program": "our DFT code", "energy_above_hull_meV_per_atom": 8, "magnetic_order": "none"}, "notes_on_the_results": {"notes": ["By Löwdin's projections in our DFT code, Au's d orbitals hold 9.75 electrons, and dxy + dx²−y² − (dxz + dyz)/2 − dz² is 0.00, with z along the axis of Vzz. These counts move charge from anions to cations, so they compare only between sites with like neighbours, and to about 0.03 electron. A positive imbalance makes Vzz more positive, but uneven p orbitals, which aren't counted, often outweigh it.", "The gradient at Pd is what is left of large parts that cancel. In our repeats of gradients over 0.3 × 10²¹ V/m² that passed our other checks, our DFT code's and VASP's sizes differed by over a quarter at 3 of 36 sites of Pd.", "The gradient at Au is less sure than the known error says. Those of linear gold(I) were 11 to 38% too small, and those of square-planar gold(III) up to 1.9 mm/s off, most of all where the measured one is near zero.", "At Pd and Ag, a coarser mesh of k-points may change the gradient by up to a quarter, or by 0.04 × 10²¹ V/m² where it is small.", "The remaining notes are on the crystal's structure and ground state.", "The crystal lies 8 meV per atom above another structure of this formula, one built by analogy with a form of LiPd₂Au, in space group Imma."]}, "run_times": {"this_property": ["Our DFT code, r²SCAN single point with electric field gradients (4 atoms, 15,200 k-points): 78 s on 4 vCPUs (Intel Xeon).", "Our DFT code, r²SCAN single point with electric field gradients on a coarser k-mesh as a check (4 atoms, 6,000 k-points): 24 s on 4 vCPUs (Intel Xeon).", "Our DFT code, r²SCAN single point (4 atoms, 3,168 k-points): 23 s on 4 vCPUs (Intel Xeon).", "Together these used 8.3 vCPU-minutes."]}}